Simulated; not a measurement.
{"formula": "ZnSbF5", "space_group": "P2_1/c", "property": "band gap", "method": {"name": "HSE06, without phonons or spin–orbit coupling, but for the values that name the coupling", "program": "dft"}, "notes": ["The change that spin–orbit coupling makes to the gap is from HSE06 made self-consistent with it.", "Coordinates of k are in the reciprocal axes of the conventional cell."], "caution": "The crystal's structure or ground state is in some doubt; see the notes after the results.", "structure": {"cell": {"a": 5.619, "b": 9.998, "c": 8.173, "beta": 121.73}, "sites": [["Zn", "4e", 0.0369, 0.0218, 0.3116], ["Sb", "4e", 0.4487, 0.7246, 0.6708], ["F", "4e", 0.1335, 0.6063, 0.039], ["F", "4e", 0.1982, 0.6799, 0.3926], ["F", "4e", 0.2088, 0.5679, 0.6816], ["F", "4e", 0.3111, 0.0825, 0.8497], ["F", "4e", 0.3515, 0.1484, 0.442]], "relaxed_in": "r²SCAN", "starting_structure": "a calculated one from the Alexandria database"}, "values": {"band_gap_eV": 5.23, "gap_type": "direct", "valence_top_at": "zone-boundary point k = (0.5, 0, 0)", "conduction_bottom_at": "zone-boundary point k = (0.5, 0, 0)", "least_direct_gap_eV": 5.23, "band_gap_with_spin_orbit_eV": 5.2, "least_direct_gap_with_spin_orbit_eV": 5.2}, "ground_state": {"method": "r²SCAN", "program": "dft", "energy_above_hull_meV_per_atom": 35, "band_gap_eV": 4.29, "band_gap_with_spin_orbit_eV": 4.26, "magnetic_order": "none"}, "notes_on_the_results": {"notes": ["The remaining notes are on the crystal's structure and ground state.", "Learned potentials relaxed some other structures of this formula and put them higher, and DFT didn't calculate them, so one may still be lower."], "on_the_method": {"known_error": "In our tests on ten ionic halides to which it gave 4 to 6 eV, HSE06 was 1.1 to 2.6 eV narrower than the measured band gap."}}, "run_times": {"this_property": ["HSE06 single point with band energies, 2 runs (28 atoms): 15 s (12 k-points, bands at 1 k-point) and 31 s (20 k-points, bands at 6 k-points) on 16 vCPUs (AMD EPYC).", "HSE06+SOC single point with band energies (28 atoms, 12 k-points, bands at 1 k-point): 71 s on 32 vCPUs (AMD EPYC).", "Together these used 50 vCPU-minutes."]}}